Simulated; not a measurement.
{"formula": "CoPaO4", "space_group": "P4/nbm", "property": "magnetic ground state among collinear orders", "method": {"name": "r²SCAN+U (U = 2.3 eV on Co)", "program": "dft", "known_error": "On oxides and halides with a U in our tests, it told rightly whether a magnet has a net moment or is an antiferromagnet in 158 of 184, missed measured ordered moments by 0.3 μB on average, and gave an order to 10 of 11 that really have none."}, "notes": ["The moments are spins alone, and a site's is that within a sphere whose radius is about 0.4 of its atom's shortest bond.", "The values with spin–orbit coupling rest on a further run, with no atom moved and the spins started along c. All the others leave it out.", "Few compounds of Pa have been made, so a missing competing phase is likelier than usual.", "In our tests on oxides, the gap in r²SCAN with a U missed measured ones by 0.5 eV on average, and was about as often too wide as too narrow."], "caution": "Some of these results are doubtful; see the notes after them.", "values": {"magnetic_order": "antiferromagnetic", "kind_of_order_is_decided_in_this_method": true, "net_moment_μB_per_formula_unit": 0.0, "site_moments_μB": {"Co": [2.91, -2.91], "O": [0.12, -0.12]}, "with_spin_orbit": {"sizes_of_spin_moments_μB": {"Co": 2.91}}, "without_it_on_the_same_k_points": {"sizes_of_spin_moments_μB": {"Co": 2.91}}, "list_of_orders": [{"order": "the ground state's order (spins opposed in all of the Co–Co pairs at 3.77 Å, none at 4.99 Å and none at 5.33 Å)", "energy_meV_per_magnetic_atom": -57}, {"order": "spins opposed in all of the Co–Co pairs at 3.77 Å, all at 4.99 Å and none at 5.33 Å", "energy_meV_per_magnetic_atom": -52}, {"order": "spins opposed in half of the Co–Co pairs at 3.77 Å, all at 4.99 Å and all at 5.33 Å", "energy_meV_per_magnetic_atom": -32}, {"order": "spins opposed in half of the Co–Co pairs at 3.77 Å, all at 4.99 Å and half at 5.33 Å", "energy_meV_per_magnetic_atom": -31}, {"order": "parallel spins", "energy_meV_per_magnetic_atom": 0}]}, "structure": {"origin_choice": 2, "cell": {"a": 5.326, "c": 4.983}, "sites": [["Co", "2c", 0.75, 0.25, 0], ["Pa", "2b", 0.25, 0.25, 0.5], ["O", "8m", 0.0653, 0.9347, 0.2576]], "relaxed_in": "r²SCAN+U (U = 2.3 eV on Co)", "starting_structure": "a calculated one from the Alexandria database"}, "ground_state": {"method": "r²SCAN+U", "program": "dft", "energy_above_hull_meV_per_atom": 87}, "notes_on_the_results": {"notes": ["By their coarse meshes of k-points, the list's energies can be several meV off.", "Spins are opposed in all of the Co–Co pairs at 3.77 Å and in none at 4.98 Å. The spins form alternating (100) layers, 2.7 Å apart.", "This is the lowest state found from nine collinear starts. The list's distances and energies, per Co, are from rougher runs with fewer k-points, on the structure relaxed from parallel spins. With the two compared states relaxed and with the full k-points, this state lies 58 meV per Co below parallel spins. The list leaves out further states, from −30 up.", "The electrons with a U may settle in several states, and this is the lowest that a search found in this cell."]}}